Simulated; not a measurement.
{"property": "capture of carriers at a defect's level", "host": "4H-SiC", "formula": "SiC", "space_group": "P6_3mc", "defect": "B on a site of Si", "symbol": "B_Si", "level": "(0/-1)", "lies_on": "the hexagonal site of Si", "series": ["Capture at the levels of B_Si in 4H-SiC", "Capture at the (0/-1) level of B_Si in 4H-SiC, alone and with a neighbouring defect", "Capture at the (0/-1) level of defects on a site of Si in 4H-SiC", "Capture at the (0/-1) level of B on a group-IV site, in several hosts"], "method": "Every value is calculated by DFT, and not measured, in our plane-wave PAW DFT code. Each is under its method's name: the screened hybrid HSE06; DD-r²SCAN, which is r²SCAN with a share of 1/ε∞ = 0.151 of unscreened exact exchange; the middle-range hybrid HISS; or plain r²SCAN, whose gap is too narrow. The cell has 160 sites, on r²SCAN's lattice, with a shifted 2×2×2 k-mesh and smooth cutoffs centred on 390 eV (HSE06, DD-r²SCAN, HISS and r²SCAN). Each charge's start came from a search of many sites, shapes and spins in r²SCAN and HSE06, on an earlier build. HSE06 relaxed those starts. To find two states that a downhill path joins, one charge's structure is then given the other charge and relaxed. Each method relaxed both states at those spins, and followed each along the line through the minima, with closed shells kept unpolarised. Lower electronic states were searched for at both minima's structures, and not at the other points. The points take a looser SCF tolerance than the default, which moved a test's energy by under 0.2 meV. Where the carrier leaves its orbital on the defect, the difference of the two curves is extended as a straight line. Levels have Kumagai and Oba's correction (Phys. Rev. B 89, 195205), and count from that method's own band edges. The ions beyond the cell are added, as a second vibration that a point charge displaces, to the relaxation energies, Huang–Rhys factors, light, barriers and cross-sections. Cross-sections follow Alkauskas, Yan and Van de Walle (Phys. Rev. B 90, 075202), on each method's anharmonic curves. All take HSE06's electron–phonon coupling with the bands within 26 meV of the edge, uncorrected for the cell's charge, and a point charge's Sommerfeld factor at HSE06's harmonic mean mass. That analysis is by our own code. There is no spin–orbit coupling, dispersion term, vibrational entropy or narrowing of the gap by vibrations.", "lab_check": {"result": "This kind missed most of the marks that were set before it was compared with measurements. Only its levels passed. The figures are HSE06's, mostly for Si, Ge and GaN, and no gate oxide or silicon nitride was checked.", "levels": "Passed in HSE06 and DD-r²SCAN, and missed in the other two. 55 of 57 were found, and missed by 0.13 eV on average (10% of the gap), and by up to 0.67. DD-r²SCAN's missed by 0.13, HISS's by 0.18 and r²SCAN's by 0.28. Differences within a host missed by 0.14 eV, which is 90% of their mean size, though those over 0.2 eV had the right sign in 93% of pairs. The only three in oxides (Ga₂O₃ and ZnO) were all about 0.4 eV too shallow (34 to 71% of their depth). HSE06's gaps of GaN and AlN are 8% too narrow, and the other hybrids' 5 to 16% too wide. Oxides' gaps may be further off.", "relaxation_energies": "Missed. 20 were too large by 0.17 eV on average (53% of the measured mean), as an offset and not a factor, and the other hybrids' were larger still. In GaN about 0.07 eV of that comes from how the measured ones are defined. Changes within a host were good to 28%, and those over 0.1 eV had the right sign in 96% of pairs. Ten phonon energies were 37% too low, largely as they leave out the ions beyond the cell.", "light": "Missed. All 16 energies were too low, by 0.45 eV on average (17%; DD-r²SCAN's missed by 12% and HISS's by 11%) and by up to 1.3 in ZnO, though changes over 0.2 eV within a host all had the right sign. Ten widths in GaN were within 11% on average, but their order was unreliable.", "cross_sections": "Missed badly. 30 of 44 got a value. The 16 that release under three times their relaxation energy were off by a median factor of 10, and by up to 10⁵. The other 14 were off by a median factor of about 6,000, and by up to 10¹⁰ or more, nearly all too low, as were all 7 at attractive centres.", "barriers": "Missed. The cross-sections' own had a value for only 11, which missed by 0.02 eV on average, or as much as their size. Of the 16 classical barriers on the curves, 8 were under 0.1 eV, and the rest were 0.12 to 2.3 eV. So a high barrier or a small cross-section here doesn't show that the real capture is slow."}, "known_error": "A random sample, of 69 levels of 25 defects, was repeated in HSE06 in a cell about twice as large, at one k-point. In gaps over 2 eV the levels moved by 0.3% of the gap on average, the relaxation energies by 1.5% of their mean and the barriers by 5% of theirs. In narrower gaps those were 1.3%, 7% and 27%, the last mostly in a few cases. Cross-sections typically moved under twofold, but at worst by over 10⁵ (in Ge). By the later, fuller set of those repeats, about one in nine distances between the minima, and one in seven Huang–Rhys factors, moved by 10% or more. Searching 26 crossings in all coordinates changed their barriers by about 20% of their mean, and lowered 5 by over 0.1 eV. In a small cell, VASP's HSE06 repeated 172 sums of the two relaxation energies to 0.3% of their mean in the wider gaps, and to 0.5% in the narrower. In one more it ended in another electronic state, and was 55% higher. A barrier that rests on an extended curve is rough. Searching 61 defects again, with three times the random moves, found a lower state at 7 of their 183 stable charges (4%).", "definitions": "Q is the mass-weighted distance along the straight line from the higher charge's minimum (x = 0) to the lower's (x = 1). A charge's relaxation energy is its energy at the other's structure above its own minimum. Its phonon energy is from the cell's curvature along Q about that minimum, and its Huang–Rhys factor counts the phonons in its relaxation. A barrier on the curves is the least classical energy at which the two states meet, with the carrier at its band's edge. Tunnelling or a crossing off the line can make a real activation energy far lower, and a repulsive centre's field adds to it. Marcus's is (released − λ)²/4λ, for the mean relaxation energy λ, where the two are within twofold. A capture is inverted if it releases more than the final charge's relaxation energy. Light's energies are vertical ones, between the level and that band's edge. They're given where they lie in the gap and both charges keep the carrier on the defect, and don't show that it glows. A width is at half height, for a Gaussian. It takes one vibration along the line for all those in the cell, and so is narrower than they would give wherever soft and stiff ones both take part. A cross-section is for direct capture by many phonons alone, into one final structure, and is the coefficient over √(3kT/m), with the density-of-states mass. It leaves out capture through excited or hydrogen-like states, other vibrations, Auger capture and light, so a real one can be far larger. The carrier is taken to be in its band, though many oxides trap holes by themselves. A host's atom between the sites, with an empty site beside it, has sometimes just swung aside by about 1 Å, with its bonds whole. A small v is a vacancy.", "notes_with_values_in_HSE06_unless_they_name_another_method": ["Some of these results are doubtful; see the notes after them."], "band_gap_eV": {"HSE06": 3.14, "DD-r²SCAN": 3.5, "HISS": 3.68, "r²SCAN": 2.61}, "level_above_valence_band_eV": {"HSE06": 0.3, "DD-r²SCAN": 0.52, "HISS": 0.67, "r²SCAN": 0.04}, "distance_between_the_minima_u½Å": {"HSE06": 1.82, "DD-r²SCAN": 1.91, "HISS": 2.08, "r²SCAN": 1.61}, "longest_move_of_an_atom_Å": {"HSE06": 0.36, "DD-r²SCAN": 0.38, "HISS": 0.41, "r²SCAN": 0.33}, "part_of_each_relaxation_energy_from_ions_beyond_the_cell_eV": 0.09, "states": [{"charge": 0, "net_spin_μB": 1, "structure_in_HSE06": "One B lies 0.36 Å from a 4-fold site of Si, with 3 C at 1.65 to 1.66 Å.", "relaxation_is_a_rough_one_from_an_extended_curve_in": "HSE06, DD-r²SCAN, HISS and r²SCAN", "relaxation_energy_eV": {"HSE06": 0.59, "DD-r²SCAN": 0.72, "HISS": 1.03, "r²SCAN": 0.28}, "phonon_energy_meV": {"HSE06": 42, "DD-r²SCAN": 45, "HISS": 49, "r²SCAN": 34}, "Huang_Rhys_factor": {"HSE06": 13.0, "DD-r²SCAN": 15.0, "HISS": 20.0, "r²SCAN": 6.3}}, {"charge": -1, "net_spin_μB": 0, "relaxation_energy_eV": {"HSE06": 1.18, "DD-r²SCAN": 1.22, "HISS": 1.37, "r²SCAN": 0.97}, "phonon_energy_meV": {"HSE06": 77, "DD-r²SCAN": 75, "HISS": 76, "r²SCAN": 75}, "Huang_Rhys_factor": {"HSE06": 15.0, "DD-r²SCAN": 16.0, "HISS": 18.0, "r²SCAN": 13.0}}], "electron_capture": {"reaction": "B_Si(0) + e⁻ → B_Si(-1)", "centre": "neutral", "energy_released_eV": {"HSE06": 2.84, "DD-r²SCAN": 2.98, "HISS": 3.01, "r²SCAN": 2.57}, "Marcus's_barrier_eV": {"HSE06": 1.08, "DD-r²SCAN": 1.05, "HISS": 0.68}, "emitted_light_eV": {"HSE06": 1.66, "DD-r²SCAN": 1.76, "HISS": 1.64, "r²SCAN": 1.6}, "its_width_at_0_K_eV": {"HSE06": 0.54, "DD-r²SCAN": 0.53, "HISS": 0.52, "r²SCAN": 0.56}, "direct_multiphonon_cross_section_at_300_K_cm²": {"HSE06": 3.9e-23, "DD-r²SCAN": 4.2e-24, "HISS": 2.3e-23, "r²SCAN": 1.5e-22}, "its_range_among_the_hybrids_in_decades": 1.0, "in_HSE06": {"coupling_eV_per_u½Å": 0.044, "coupling_taken_at": "B_Si(0)", "Sommerfeld_factor_at_300_K": 1.0, "coefficient_at_300_K_cm³_per_s": 7.7e-16, "cross_section_cm²": {"150 K": 1.2e-23, "450 K": 1.8e-22}, "its_activation_energy_near_300_K_eV": 0.08}}, "hole_capture": {"reaction": "B_Si(-1) + h⁺ → B_Si(0)", "centre": "attractive", "energy_released_eV": {"HSE06": 0.3, "DD-r²SCAN": 0.52, "HISS": 0.67, "r²SCAN": 0.04}, "barrier_rests_on_an_extended_curve_in": "HSE06, DD-r²SCAN, HISS and r²SCAN", "barrier_on_the_curves_eV": {"HSE06": 0.05, "DD-r²SCAN": 0.02, "HISS": 0.05, "r²SCAN": 0.06}, "Marcus's_barrier_eV": {"HSE06": 0.1, "DD-r²SCAN": 0.05, "HISS": 0.06}, "absorbed_light_that_frees_the_carrier_eV": {"HSE06": 1.48, "DD-r²SCAN": 1.74, "HISS": 2.05, "r²SCAN": 1.01}, "doubts_on_the_cross_section": "A value over 2.6e-14 cm² passes what s-wave scattering allows at 300 K, so it only shows that the capture is very fast.", "direct_multiphonon_cross_section_at_300_K_cm²": {"HSE06": 8.4e-13, "DD-r²SCAN": 2.4e-12, "HISS": 9.5e-13, "r²SCAN": 5.9e-13}, "its_range_among_the_hybrids_in_decades": 0.5, "in_HSE06": {"coupling_eV_per_u½Å": 0.15, "coupling_taken_at": "B_Si(0)", "Sommerfeld_factor_at_300_K": 13.0, "coefficient_at_300_K_cm³_per_s": 7.7e-06, "cross_section_cm²": {"150 K": 1.6e-12, "450 K": 6.3e-13}, "its_activation_energy_near_300_K_eV": -0.02}}, "agreement_between_methods": {"the_level_lies": {"in the gap's lower half": "HSE06, DD-r²SCAN, HISS and r²SCAN"}, "the_lower_barrier_on_the_curves_is": {"the hole's": "HSE06, DD-r²SCAN, HISS and r²SCAN"}, "the_electron's_capture_is": {"inverted": "HSE06, DD-r²SCAN, HISS and r²SCAN"}, "the_hole's_capture_is": {"not inverted": "HSE06, DD-r²SCAN, HISS and r²SCAN"}, "range_of_λ_among_the_hybrids_as_percent_of_its_mean": 31}, "atoms_in_HSE06": {"orbital_that_takes_the_carrier": "By Löwdin's projections at x = 0.5 and one k-point, which can make like atoms differ, it has 32% on C4 (mostly p), 8% on B1 (mostly p) and 5% on C1 (mostly p), and 10% on the half of the atoms that is furthest from the defect.", "bonds_and_near_distances_that_change_most_Å_from_0_to_-1": ["C4–B1 2.416 → 1.762", "C3–B1 1.663 → 1.778", "C1–B1 1.651 → 1.762", "C2–B1 1.652 → 1.760", "Si4–C3 1.918 → 1.880", "Si1–C2 1.915 → 1.885"], "columns": "atom | place at x = 0, in Å from the defect's middle | move to x = 1, in Å | moments at x = 0 and 1, in μB | Bader charges likewise", "nearest_atoms": ["B1 | 0.00 0.00 0.00 | 0.00 -0.34 -0.12 | 0.04 0.00 | 1.81 1.72", "C1 | -1.42 0.50 -0.69 | -0.02 -0.01 -0.01 | 0.03 0.00 | -2.71 -2.69", "C2 | 1.42 0.50 -0.69 | 0.02 -0.01 -0.01 | 0.03 0.00 | -2.71 -2.70", "C3 | 0.00 -0.29 1.64 | 0.00 -0.05 0.02 | 0.03 0.00 | -2.71 -2.69", "C4 | 0.00 -2.28 -0.80 | 0.00 0.28 0.10 | 0.47 0.00 | -2.25 -2.69", "Si1 | 1.52 2.32 -0.11 | -0.01 -0.04 -0.01 | 0.01 0.00 | 2.83 2.83", "Si2 | 3.02 -0.34 -0.10 | 0.00 0.00 -0.02 | 0.00 0.00 | 2.83 2.83", "Si3 | -3.02 -0.34 -0.10 | 0.00 0.01 -0.02 | 0.00 0.00 | 2.83 2.83", "Si4 | 0.00 -2.08 2.34 | 0.00 0.00 0.02 | 0.01 0.00 | 2.84 2.85", "Si5 | 0.00 -2.12 -2.66 | 0.00 0.03 0.07 | 0.04 0.00 | 2.87 2.85", "C5 | 4.58 0.54 -0.74 | 0.01 0.00 0.00 | 0.00 0.00 | -2.85 -2.86", "C6 | -4.58 0.54 -0.74 | -0.01 0.00 0.00 | 0.00 0.00 | -2.85 -2.86"]}, "curves_in_HSE06": {"columns": "x | Q in u½Å | the cell's energy in eV above its own minimum, of B_Si(0) | of B_Si(-1). Brackets mark a point that the curve leaves out, as one charge's electrons are changing their state there or before it, and a dash one that wasn't obtained.", "points": ["-1.55 | -2.81 | 2.602 | 5.357", "-1.17 | -2.12 | 1.410 | 3.921", "-0.80 | -1.46 | 0.620 | 2.807", "-0.52 | -0.95 | 0.239 | 2.100", "0.00 | 0.00 | 0.000 | 1.090", "0.25 | 0.45 | 0.037 | 0.701", "0.50 | 0.91 | 0.112 | 0.367", "0.75 | 1.36 | (0.171) | 0.111", "1.00 | 1.82 | (0.145) | 0.000", "1.30 | 2.36 | (0.390) | 0.265", "1.43 | 2.60 | (0.749) | 0.642", "1.73 | 3.14 | – | 2.681"]}, "host_crystal": {"primitive_cell_Å": ["3.0779 0.0000 0.0000", "-1.5390 2.6655 0.0000", "0.0000 0.0000 10.0772"], "supercell_matrix": [[0, 4, 0], [2, -1, -1], [-5, -2, 0]], "nearest_image_Å": 12.3, "means_over_directions_in_r²SCAN": {"optical_permittivity": 6.64, "static_permittivity": 10.0, "mean_longitudinal_optical_phonon_meV": 121}, "masses_of_one_band_and_valley_in_HSE06": {"electron": {"density_of_states": 0.35, "harmonic_mean": 0.34}, "hole": {"density_of_states": 1.6, "harmonic_mean": 0.68}}}, "notes_on_the_results": {"notes_with_values_in_HSE06_unless_they_name_another_method": ["In HISS the curves leave out one or more points at or between the minima, from where the energy or slope breaks from their trend, so barriers beyond that are less sure."]}, "run_times": ["HSE06 relaxation and search for lower electronic states in our DFT code, 3 runs (160 atoms): 18 to 28 s each on one H200.", "HSE06 in our DFT code: both charges' relaxations, the points of both curves, and the searches for lower electronic states (160 atoms): 156 s on one H200.", "HSE06 relaxation of the perfect supercell, and band edges in the primitive cell, in our DFT code (160 atoms): 12 s on one H200.", "HSE06 electron–phonon couplings with the band edges in our DFT code (160 atoms): 69 s on one H200.", "DD-r²SCAN in our DFT code: both charges' relaxations, the points of both curves, and the searches for lower electronic states (160 atoms): 179 s on one H200.", "DD-r²SCAN relaxation of the perfect supercell, and band edges in the primitive cell, in our DFT code (160 atoms): 15 s on one H100.", "HISS in our DFT code: both charges' relaxations, the points of both curves, and the searches for lower electronic states (160 atoms): 195 s on one H200.", "HISS relaxation of the perfect supercell, and band edges in the primitive cell, in our DFT code (160 atoms): 33 s on one H200.", "r²SCAN in our DFT code: both charges' relaxations, the points of both curves, and the searches for lower electronic states (160 atoms): 374 s on 32 vCPUs (AMD EPYC).", "r²SCAN relaxation of the perfect supercell, and band edges in the primitive cell, in our DFT code (160 atoms): 17 s on 32 vCPUs (AMD EPYC)."]}